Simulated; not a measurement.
{"formula": "CuIn2AsTe2", "space_group": "I-4m2", "property": "core-level shift in X-ray photoemission", "of": {"line": "As 3d", "reference": "arsenic, in space group 166"}, "method": {"name": "r²SCAN without spin–orbit coupling, with a core electron taken out of one atom in a supercell of 54 atoms, and the valence electrons relaxed (ΔSCF). Our own script subtracts the reference crystal's result", "program": "VASP 6.6.1, with our DFT code and pydefect 0.10.1 for a charged supercell's images", "known_error": "In our tests on 31 lines of mostly covalent crystals with a gap and no oxygen or halogen, it missed the measured shifts by 0.3 eV on average, usually too high, and by about 0.9 in diamond, AlN and ZnS, while in ionic oxides most shifts were about 1 eV too high."}, "notes": ["The hole leaves the supercell charged. The screening part includes a correction of +0.13 eV for its periodic images, with the electrons' permittivity of 13.5 to 14.0 that our DFT code gives in r²SCAN.", "Counted from the valence band's top, as the known error's measurements of such crystals are too, a shift tells as much of that top as of the atom's charge. Counted from the Fermi level, as most spectra are, the line would lie higher by up to that top's real distance from the conduction band. The top is r²SCAN's, whose error differs between kinds of state, so a small shift between two crystals with unlike tops may be the functional's.", "If the valence band's top is mainly of the p states of Te, spin–orbit coupling would raise it, and the shift with it, by tenths of an eV.", "A positive shift is a higher binding energy than the reference's. The initial-state part is from the level's depth in the ground state, and the screening part is positive where the hole is screened less well than in the reference. Satellites, vibrations and surfaces are left out.", "The level's depth is from the crystal's own cell, and the screening part from two runs of the supercell with the same settings, with the hole and without. There the hole's atom is a species of its own, and the others may have softer PAW files.", "The reference was calculated at its measured structure.", "The remaining notes are on the crystal's structure and ground state.", "r²SCAN+rVV10 puts Cu's and Ag's filled d levels too high, so such a compound's gap is typically 0.6 to 1.1 eV too narrow, and can close.", "With spin–orbit coupling a gap in r²SCAN+rVV10 is usually too narrow, so it needn't be nearer the real one than the gap without."], "caution": "Some of these results are doubtful; see the notes after them.", "structure": {"cell": {"a": 4.356, "c": 18.507}, "sites": [["Cu", "2a", 0, 0, 0], ["In", "4e", 0, 0, 0.3309], ["As", "2c", 0, 0.5, 0.25], ["Te", "4f", 0, 0.5, 0.5735]], "relaxed_in": "r²SCAN+rVV10", "starting_structure": "a calculated one, made by putting other elements into a structure from the Materials Project or the Crystallography Open Database and relaxing it with the learned potential PET-OMat"}, "values": {"binding_energy_from_the_valence_band_top_eV": 40.82, "binding_energy_shift_eV": -0.88, "initial_state_part_eV": -1.02, "screening_part_eV": 0.14, "counted_from": "the valence band's top", "reference_counted_from": "the Fermi level"}, "ground_state": {"method": "r²SCAN+rVV10", "program": "our DFT code", "energy_above_hull_meV_per_atom": 2, "magnetic_order": "none"}, "notes_on_the_results": {"notes": ["In r²SCAN, whose gaps are usually too narrow, the hole pulls an empty level down to the valence band, and 0.2 electrons fall into it. That makes the energy less sure than usual. If a real hole does so too, its line has satellites, and this is the energy of its best screened part.", "In the supercell of the reference, arsenic, the hole raises the Fermi level by 0.2 eV, so these energies may all be too low by up to that much."]}, "run_times": {"this_property": ["Our DFT code, r²SCAN DFPT permittivity and Born charges with their ground state (6 atoms, 243 k-points, 6,561-point k-mesh for the density and further k-points of its own for the field's response): 40 s on 16 vCPUs (AMD EPYC).", "pydefect, image-charge correction: 2 s on 4 vCPUs (AMD EPYC).", "Its runs, timed or not, include those on its reference."]}}